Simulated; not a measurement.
{"material": "amorphous Ge₁₀Te₉₀", "family": "selector and phase-change alloys", "design": {"base": "Te", "second": "Ge", "second_percent": 10, "third": null, "third_percent": 0, "fourth": null, "fourth_percent": 0}, "nominal_atomic_percent": {"Ge": 10.0, "Te": 90.0}, "method": "One cell of this glass, which learned potentials quenched from the melt and DFT then relaxed. One cell's values scatter about the glass's. The melts were cooled under a load, which was chosen to bring six trial glasses near their measured densities. So fast a quench leaves more disorder than a real glass has, and the composition may really crystallise or unmix. VASP then calculated the cells in r²SCAN+rVV10 at one k-point, without spin. A cell counts as relaxed if no force is over 0.15 eV/Å. A learned potential proposes how the ions follow a strain or a field, and directions in which it slides are pinned. That can leave one cell's modulus a fifth too high. The moduli are Voigt's averages, an upper bound. Neighbours are counted within 0.4 Å of the sum of their covalent radii but not across four-membered rings, and their means are over the atoms. The mean bond length averages each kind of bond's median. The formation energy is from the elements' crystals and molecules, whose runs had their own cutoff and k-meshes, with no correction. The electrons' responses are plain r²SCAN's. The spectrum is of independent electrons on a finer mesh, with the empty bands raised by HSE06's shift. Tauc's line is fitted where α is 100,000 to 400,000 per cm. The index is at 1550 nm, from that spectrum alone. The index leaves out the defects' absorption, below the Tauc gap or under 0.25 eV in r²SCAN. A nearly gapless cell's index can be a fifth from the others'.", "check_against_measurements": {"summary": "Against measurements on chalcogenide films and glasses, this method's mean error, and its root-mean-square error in a change, were: density 3% low and 4% (32 cases, and 1 with no value); Young's modulus 14% low and 20% (32 cases); index 7% high and 11% (18 cases); dielectric constant κ 4% high and 24% (8 cases, and 2 with no value); Tauc gap 22% low and 29% (27 cases). Over amorphous materials of all sorts, they were 1% high and 2% for 50 bond lengths, and 1% high and 13% for 53 coordination numbers. Between like materials the Tauc gap did no better than predicting no change. There were too few cases to judge dielectric constant κ. No formation energy or thermal conductivity was compared.", "properties": {"density": {"bar": "met", "least_change_taken_as_resolved": "10%"}, "Young's modulus": {"bar": "missed, with an error in a change of 20%, against a bar of 13% and 44% for predicting no change", "least_change_taken_as_resolved": "22%"}, "refractive index": {"bar": "missed, with an error in a change of 11%, against a bar of 3.5% and 22% for predicting no change", "least_change_taken_as_resolved": "13%"}, "mean bond length": {"bar": "missed, with an error in a change of 2.7% among films, against a bar of 2% and 22% for predicting no change", "least_change_taken_as_resolved": "4%"}, "mean coordination number": {"bar": "missed, with an error in a change of 13% (15% among films), against a bar of 10% and 69% for predicting no change", "least_change_taken_as_resolved": "17%"}}, "failed": {"Tauc gap, between like materials": "an error in a change of 29%, against a bar of 9% and 24% for predicting no change"}}, "atoms_in_the_cell": {"Ge": 10, "Te": 90}, "density_g_per_cm3": 5.575, "youngs_modulus_gpa": 18.296, "mean_coordination": 2.32, "mean_bond_length_angstrom": 2.783, "formation_energy_ev_per_atom": 0.113, "refractive_index": 4.889, "tauc_gap_ev": 0.502, "bulk_modulus_gpa": 15.021, "shear_modulus_gpa": 7.053, "hse06_gap_between_levels_at_gamma_ev": 0.286, "failures": ["It gave no response to a field. Its gap in r²SCAN is under 0.25 eV, which is too narrow for a finite field."], "structure_from_the_learned_potential": {"cubic_cell_side_angstrom": 15.145, "positions_angstrom": {"Ge": [[6.7, 10.446, 3.574], [11.339, 7.225, 2.395], [13.303, 3.685, 7.805], [10.685, 11.288, 3.173], [12.044, 14.692, 1.557], [8.245, 0.362, 14.384], [7.278, 11.653, 12.853], [2.514, 0.234, 10.519], [12.726, 5.058, 12.576], [5.315, 13.099, 12.555]], "Te": [[4.747, 9.105, 9.299], [10.417, 5.683, 11.541], [10.224, 2.634, 11.305], [8.625, 3.86, 4.578], [13.627, 10.755, 6.115], [4.373, 1.823, 13.412], [7.334, 3.22, 1.319], [3.821, 3.457, 8.268], [5.287, 11.812, 9.384], [1.592, 9.67, 6.578], [12.238, 13.239, 14.455], [3.068, 12.36, 11.455], [10.899, 10.937, 6.474], [5.932, 5.86, 13.955], [5.431, 0.857, 0.738], [1.631, 12.672, 7.279], [10.943, 5.949, 6.054], [7.951, 0.345, 8.097], [10.984, 2.453, 7.966], [1.519, 13.393, 13.683], [14.505, 8.88, 4.063], [4.174, 12.613, 6.007], [9.196, 12.292, 11.231], [4.207, 0.339, 6.022], [0.889, 6.088, 6.311], [0.243, 0.127, 12.074], [12.934, 6.28, 8.092], [1.836, 4.272, 1.546], [14.895, 3.07, 9.782], [2.698, 5.991, 8.484], [13.213, 6.557, 14.622], [10.553, 14.755, 12.792], [8.135, 10.17, 9.582], [6.413, 1.515, 4.723], [4.764, 13.209, 15.131], [2.962, 2.941, 10.892], [13.512, 0.547, 5.339], [10.728, 8.477, 12.024], [14.684, 5.645, 10.855], [8.351, 3.108, 13.836], [1.422, 0.389, 8.106], [1.022, 14.086, 4.115], [7.331, 3.289, 10.309], [1.72, 9.222, 9.479], [9.656, 0.509, 1.751], [9.537, 7.901, 4.14], [10.894, 1.953, 5.176], [6.422, 0.204, 11.846], [4.443, 9.241, 3.263], [11.289, 3.368, 2.358], [0.963, 15.145, 1.514], [1.144, 8.22, 1.717], [7.785, 12.825, 7.013], [1.591, 9.028, 12.569], [4.491, 3.892, 4.692], [13.729, 1.569, 1.525], [7.62, 12.504, 0.156], [6.323, 13.064, 3.39], [2.729, 11.865, 3.299], [4.549, 9.766, 14.652], [1.78, 6.311, 13.356], [10.329, 6.401, 0.143], [12.67, 9.502, 2.036], [7.364, 6.059, 1.424], [13.75, 8.743, 12.246], [10.41, 11.279, 0.296], [1.365, 10.835, 0.945], [12.764, 12.987, 3.369], [10.741, 9.199, 9.295], [8.253, 9.249, 1.816], [8.771, 6.439, 7.807], [8.775, 13.688, 4.491], [4.466, 9.188, 6.274], [13.959, 9.942, 9.6], [6.725, 9.118, 12.989], [14.332, 12.668, 10.719], [6.992, 5.998, 10.503], [4.326, 6.102, 11.461], [5.285, 0.215, 8.801], [14.694, 3.058, 5.658], [3.812, 6.999, 0.289], [2.69, 6.168, 4.238], [2.605, 2.243, 3.302], [7.427, 9.849, 5.994], [12.971, 5.41, 3.367], [13.676, 14.033, 8.311], [7.472, 4.071, 7.094], [10.99, 13.363, 7.958], [12.511, 2.553, 13.069], [1.71, 2.869, 14.277]]}}, "structure_relaxed_by_dft": {"cubic_cell_side_angstrom": 15.378, "positions_angstrom": {"Ge": [[6.628, 10.534, 3.467], [11.643, 7.542, 2.543], [13.495, 3.879, 8.063], [10.792, 11.636, 3.521], [12.226, 14.885, 1.433], [8.512, 0.312, 14.47], [7.458, 11.765, 13.038], [2.708, 15.261, 10.328], [13.044, 5.04, 12.768], [5.487, 13.217, 12.744]], "Te": [[4.771, 9.119, 9.043], [10.725, 5.605, 11.694], [10.879, 2.511, 11.194], [8.599, 4.249, 5.054], [13.757, 10.53, 6.641], [4.438, 1.716, 13.471], [7.25, 2.967, 1.543], [4.261, 3.57, 8.674], [5.607, 11.735, 9.481], [1.351, 9.105, 6.965], [12.351, 13.232, 14.712], [3.313, 12.212, 11.7], [11.108, 11.291, 6.581], [5.969, 5.747, 14.706], [5.401, 0.644, 0.679], [1.31, 13.141, 7.099], [11.152, 6.367, 6.359], [8.247, 0.174, 8.042], [11.256, 2.546, 8.3], [1.555, 13.338, 13.641], [14.838, 9.19, 4.012], [3.99, 12.889, 6.113], [9.403, 12.372, 11.393], [4.492, 0.209, 5.841], [0.907, 6.269, 6.636], [0.529, 0.014, 12.031], [13.135, 6.47, 8.364], [1.752, 4.43, 1.487], [15.242, 3.268, 9.915], [3.06, 6.043, 9.229], [13.563, 6.376, 14.965], [10.886, 14.889, 13.016], [8.25, 10.334, 9.809], [6.835, 2.221, 4.304], [4.854, 13.32, 15.322], [3.008, 2.53, 10.965], [13.683, 0.848, 5.205], [10.841, 8.425, 12.044], [15.026, 5.775, 11.109], [8.586, 3.128, 13.97], [1.361, 0.366, 8.017], [1.113, 14.484, 3.894], [7.518, 3.344, 11.322], [1.6, 9.362, 9.78], [9.915, 0.695, 1.509], [9.592, 8.146, 4.092], [11.167, 2.161, 5.087], [6.355, 0.112, 11.893], [4.359, 9.459, 2.943], [11.498, 3.785, 2.814], [1.052, 0.159, 1.278], [0.936, 8.477, 1.598], [7.78, 12.94, 6.993], [1.492, 9.145, 12.989], [4.348, 4.336, 4.574], [13.994, 1.447, 1.188], [7.743, 12.551, 0.143], [6.436, 13.161, 3.265], [2.68, 12.112, 3.194], [4.353, 9.854, 14.455], [1.734, 6.251, 13.651], [10.839, 6.418, 0.309], [12.85, 9.88, 2.176], [7.298, 5.807, 1.78], [14.021, 8.938, 12.628], [10.46, 11.36, 0.553], [1.313, 11.112, 0.861], [12.849, 13.41, 3.492], [10.916, 9.198, 9.376], [8.336, 9.297, 1.812], [9.044, 6.919, 8.182], [8.817, 13.776, 4.475], [4.358, 9.272, 6.216], [14.137, 10.041, 9.942], [6.628, 9.272, 12.99], [14.639, 12.894, 10.87], [7.108, 6.029, 10.852], [4.474, 6.279, 11.712], [5.505, 0.475, 8.427], [14.794, 3.382, 5.804], [3.661, 7.025, 0.34], [2.395, 6.358, 4.322], [2.689, 2.469, 3.278], [7.22, 9.865, 5.915], [13.259, 5.844, 3.768], [13.679, 14.204, 8.586], [7.342, 4.642, 7.529], [11.017, 13.512, 8.381], [12.937, 2.457, 13.103], [1.799, 3.124, 14.406]]}}, "run_times": ["melt and quench on a learned NEP in LAMMPS, and an anneal on PET-MAD-S 1.6, 6 runs (100 atoms): 616 to 1,425 s each on 4 vCPUs (AMD EPYC, Intel Xeon).", "r²SCAN+rVV10 relaxation in VASP, 6 runs (100 atoms): 1,352 to 3,198 s each on 16 vCPUs (AMD EPYC, Intel Xeon).", "r²SCAN response to a field in VASP, with no result, 3 runs: 100 to 7,108 s each on 16 vCPUs (AMD EPYC, Intel Xeon).", "r²SCAN+rVV10 elastic constants in VASP, 6 runs (100 atoms): 782 to 2,714 s each on 16 vCPUs (AMD EPYC, Intel Xeon).", "HSE06 levels in VASP, 4 runs (100 atoms): 193 to 325 s each on 16 vCPUs (Intel Xeon).", "r²SCAN optical spectrum in VASP, 4 runs (100 atoms): 518 to 655 s each on 16 vCPUs (AMD EPYC, Intel Xeon).", "r²SCAN response to a field in VASP (100 atoms): 5,855 s on 16 vCPUs (Intel Xeon)."]}